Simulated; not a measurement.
{"formula": "Fe3(PO4)2", "space_group": "P2_1/c", "property": "magnetic ground state among collinear orders", "method": {"name": "r²SCAN+U (U = 2.5 eV on Fe)", "program": "dft", "known_error": "On oxides and halides with a U in our tests, it told rightly whether a magnet has a net moment or is an antiferromagnet in 158 of 184, missed measured ordered moments by 0.3 μB on average, and gave an order to 10 of 11 that really have none."}, "notes": ["The moments are spins alone, and a site's is that within a sphere whose radius is about 0.4 of its atom's shortest bond.", "A label such as Fe1 counts that element's sites, in the structure's order.", "In our tests on oxides, the gap in r²SCAN with a U missed measured ones by 0.5 eV on average, and was about as often too wide as too narrow."], "caution": "Some of these results are doubtful; see the notes after them.", "structure": {"cell": {"a": 6.053, "b": 4.806, "c": 10.444, "beta": 90.87}, "sites": [["Fe", "2a", 0, 0, 0], ["Fe", "4e", 0.2645, 0.0168, 0.7174], ["P", "4e", 0.2382, 0.5655, 0.8992], ["O", "4e", 0.0287, 0.7105, 0.8374], ["O", "4e", 0.2204, 0.2473, 0.8968], ["O", "4e", 0.2478, 0.6817, 0.0362], ["O", "4e", 0.4282, 0.6723, 0.8166]], "relaxed_in": "r²SCAN+U (U = 2.5 eV on Fe)", "starting_structure": "a measured one from the Crystallography Open Database"}, "values": {"magnetic_order": "ferrimagnetic", "kind_of_order_is_decided_in_this_method": false, "net_moment_μB_per_formula_unit": 4.0, "magnetisation_T": 0.31, "site_moments_μB": {"Fe1": 3.49, "Fe2": [3.44, -3.44], "O1": 0.02, "O2": [0.05, 0.01], "O3": [0.05, 0.01]}, "list_of_orders": [{"order": "the ground state's order (spins opposed in half of the Fe1–Fe2 pairs at 3.38 Å, half at 3.61 Å, all of the Fe2–Fe2 pairs at 5.40 Å and none of the Fe1–Fe1 pairs at 5.75 Å)", "energy_meV_per_magnetic_atom": -9.1}, {"order": "spins opposed in half of the Fe1–Fe2 pairs at 3.38 Å, half at 3.61 Å, all of the Fe2–Fe2 pairs at 5.40 Å and all of the Fe1–Fe1 pairs at 5.75 Å", "energy_meV_per_magnetic_atom": -8.9}, {"order": "spins opposed in none of the Fe1–Fe2 pairs at 3.38 Å, all at 3.61 Å, none of the Fe2–Fe2 pairs at 5.40 Å and all of the Fe1–Fe1 pairs at 5.75 Å", "energy_meV_per_magnetic_atom": -8.6}, {"order": "spins opposed in all of the Fe1–Fe2 pairs at 3.38 Å, all at 3.61 Å, all of the Fe2–Fe2 pairs at 5.40 Å and none of the Fe1–Fe1 pairs at 5.75 Å", "energy_meV_per_magnetic_atom": -7.4}, {"order": "parallel spins", "energy_meV_per_magnetic_atom": 0}]}, "ground_state": {"method": "r²SCAN+U", "program": "dft", "energy_above_hull_meV_per_atom": 0}, "notes_on_the_results": {"notes": ["By their coarse meshes of k-points, the list's energies can be several meV off.", "The magnetic order is undecided, since the lowest states are too close to rank with confidence. One of them has opposed spins and no net moment, and the values are for another. Spins are opposed in half of the Fe1–Fe2 pairs at 3.38 Å and in half at 3.61 Å.", "This is the lowest state found from 21 collinear starts. The list's distances and energies, per Fe, are from rougher runs with fewer k-points, on the structure relaxed from parallel spins. With the full k-points, and relaxed only where that promised a gain, this state lies 9.1 meV per Fe below parallel spins. The list leaves out further states, from −7.5 up.", "The electrons with a U may settle in several states, and this is the lowest that a search found in this cell."]}}